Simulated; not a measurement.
{"formula": "Ba2PdAuSb2", "space_group": "P-6m2", "property": "orbital make-up of the electronic states", "method": {"name": "r²SCAN+rVV10, with Löwdin's projections of the states", "program": "our DFT code", "known_error": "In our tests on 61 crystals, our DFT code and VASP agreed within 0.05 eV on a centre and 1 point on a share nine times in ten, but another choice of orbitals often changes a share by 10 to 60% of itself, and typically moves a centre by 0.1 eV, or by 0.3 for an early metal's d and 0.7 for a metal's p."}, "notes": ["Our DFT code projects the states on free atoms' orbitals, made orthogonal by Löwdin's method, and our own script averages over energy, so counts and shares are approximate.", "A shell's centre is the mean energy of the middle 80% of its filled states, over all its element's atoms, and its marks are the means around their 10% and 90% points. Its count includes its share of the bonds, so a formally empty shell has one too.", "Energies are from the Fermi level, and states are counted down to −12 eV, or −17 for Ba 5p, Sb 5s and Sb 5p. A shell may have gaps between its marks, so its centre is a mean and needn't be a level. Weight in a distant band can pull a mark far out, and the centre too.", "Densities of states are of both spins, and are converged to about 5%, except beside narrow peaks and in dips. Those at the Fermi level are averaged over about 0.1 eV, so beside a steep edge they take in its tail.", "The rest of the states lies in shells that aren't named, such as most elements' outer s, or in no orbital, as between the atoms. Most metals' empty p shells aren't projected on, so their neighbours' counts and shares take in part of that weight.", "The empty d shell of Ba is projected on for the shares, and not for the counts.", "The d shell of Ba is wide enough to take in part of the neighbours' states, so its weight at the Fermi level can be too high.", "These states are calculated without spin–orbit coupling, which would split Au 5d, Ba 5p and Sb 5p."], "values": {"filled_shells": {"Ba 5p": {"electrons_per_atom": 6.0, "centre_eV": -13.38, "lower_mark_eV": -13.6, "upper_mark_eV": -13.0}, "Pd 4d": {"electrons_per_atom": 9.5, "centre_eV": -2.4, "lower_mark_eV": -3.5, "upper_mark_eV": -1.2}, "Au 5d": {"electrons_per_atom": 9.7, "centre_eV": -4.59, "lower_mark_eV": -5.5, "upper_mark_eV": -3.4}, "Sb 5s": {"electrons_per_atom": 1.7, "centre_eV": -9.06, "lower_mark_eV": -10.0, "upper_mark_eV": -5.0}, "Sb 5p": {"electrons_per_atom": 4.3, "centre_eV": -2.08, "lower_mark_eV": -5.0, "upper_mark_eV": -0.4}}, "states_at_the_fermi_level_per_eV_per_atom": 0.22, "mean_states_per_eV_per_atom_in_ranges_from_the_fermi_level": {"−1.5 to 0 eV": 0.72, "−0.3 to 0 eV": 0.53, "0 to 0.3 eV": 0.2, "0 to 1.5 eV": 0.28}, "shares_at_the_fermi_level_percent": {"Sb 5p": 49, "Ba 5d": 19, "Pd 4d": 17, "Au 5d": 5, "Sb 5s": 2, "the rest": 8}, "states_at_the_fermi_level_per_eV_per_atom_of_its_element": {"Ba 5d": 0.12, "Pd 4d": 0.23, "Au 5d": 0.064, "Sb 5s": 0.013, "Sb 5p": 0.32}}, "structure": {"cell": {"a": 4.661, "c": 9.639}, "sites": [["Ba", "2g", 0, 0, 0.2431], ["Pd", "1c", "1/3", "2/3", 0], ["Au", "1f", "2/3", "1/3", 0.5], ["Sb", "1d", "1/3", "2/3", 0.5], ["Sb", "1e", "2/3", "1/3", 0]], "relaxed_in": "r²SCAN+rVV10", "starting_structure": "a calculated one from the Open Quantum Materials Database"}, "ground_state": {"method": "r²SCAN+rVV10", "program": "our DFT code", "energy_above_hull_meV_per_atom": 0, "magnetic_order": "none"}, "notes_on_the_results": {"notes": ["Within 1.5 eV of the Fermi level the density of states, per eV and atom and averaged over about 0.1 eV, is highest (0.96) at −0.30 eV. It stays above half of that from −1.28 to −0.18 eV. Within 1.5 eV of the Fermi level it is lowest (0.10) at +0.70 eV."]}, "run_times": {"this_property": ["Our DFT code, r²SCAN+rVV10 single point with density of states, 2 runs (6 atoms, 324 k-points, 1,792-point k-mesh for the density of states): 19 s each on 16 vCPUs (AMD EPYC).", "Of these, the runs added for the analysis of the shells (methods run: r²SCAN+rVV10) used 5.1 vCPU-minutes.", "Of these, the runs added for the analysis of the Fermi level (methods run: r²SCAN+rVV10) used 5.1 vCPU-minutes.", "A calculation may also rest on runs that weren't added for it."]}}